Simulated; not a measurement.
{"series": "Guests making the same hops into vacancies of amorphous Zr₄₁Si₁₁N₄₈, in which only the guest changes", "guest": "Ru", "host": "amorphous Zr₄₁Si₁₁N₄₈", "what": "One Ru atom on a site of Zr, hopping into a vacancy of that site's element beside it. A real glass needn't diffuse by vacancies, which can close up, above all when it's warm.", "method": "Plane-wave PAW DFT in our DFT code, in neutral cells at the host's own lattice, with a Gaussian smearing of 0.1 eV and no vibrational terms. r²SCAN relaxed the atoms to about 0.025 eV/Å, and ran climbing-image elastic bands to 0.06, at the one k-point (¼, ¼, ¼) and without the program's default test that a top has only one unstable direction. Its energies are single points with a search for lower electronic states, on a shifted 2×2×2 mesh, with a smooth cutoff centred on 510 eV, and are extrapolated to no smearing. PBEsol and RPBE have the same structures, scaled to the host's volume in that functional, with no relaxation or search of their own, so a very low barrier can come out negative. They start from r²SCAN's state, or for a foreign guest from V to Ni afresh, with a moment on it.", "search": "The learned potential PET-MAD-S 1.6 tried 24 random vacancies, each with up to three of its nearest like atoms. 19 stayed open at both ends of a hop with a barrier, and each took its easiest such hop. r²SCAN ran 11 of them for the host's own atom, and these are among those that it confirmed. So they aren't a fair sample of all its sites, and probably favour that atom over a guest. A guest starts from that atom's band. The potential also relaxed three bowed paths for it, and r²SCAN ran the lowest that went another way, if that was about as low. Other neighbours' hops, and the vacancy's way back round the guest, weren't tried.", "definitions": "The substitution energy is that of exchanging a host atom for the guest, with both elements as reservoirs. It and the binding count from any lower state to which the host relaxed once its atom was put back (host_settled_by_eV). A vacancy's formation energy is against its own element too. The binding is positive where the guest makes the vacancy cheaper to form. The barrier is the path's top over its start. The activation over the host's own atom is the guest's barrier, less that atom's on the same hop and less the binding. An element's reference is its crystal, relaxed in each functional: hexagonal close-packed Ru; hexagonal close-packed Zr. A rate is (kT/h) exp(−barrier/kT), with that prefactor assumed, for a guest that is already at the start. It ignores the hop back, and so is no rate of diffusion. Neighbours lie within 0.45 Å of the sum of the two covalent radii. Charges and volumes are Bader's, and are null where the program warned of unstable basins at or beside the guest, and for Be, whose charges proved erratic. Moments are Hirshfeld's, and in a host that is otherwise no magnet a small one on the cell alone may be an artefact. atoms_near lists those within 3.6 Å of the guest, by their x, y and z from it in Å. band is at the one k-point, and gives each image's distance of the guest from its start in Å, and its energy in eV. Of the other bands, an unfinished one was usually stopped as too high, so its top is no saddle, and one to no well ends under 0.05 eV below its top. band's_warnings are the program's own codes. estimated_change_at_a_relaxed_volume_eV comes from the pressures and the bulk modulus, and isn't included in any value.", "lab_check": "This sort of host hasn't been checked. In metallic glasses, changes between guests in the main method's mean activation over the host's own atom missed those in measured activation energies of diffusion by 105% of their size.", "known_errors": "Sites differ, and one guest's barriers in one host scatter by a median 60% of their mean. A missed path leaves a barrier too high. Twice as many bowed paths from another seed moved 48 barriers by a mean of 0.000 eV (0.0% of their mean size). Going from the one k-point to the mesh moved 1309 barriers of voids and vacancies by a mean of 0.05 eV (5% of their mean size), and a 3×3×3 mesh then moved 16 voids' barriers by a mean of 0.02 eV (1% of their mean size). VASP's r²SCAN, on the same structures, differed from 23 barriers by a mean of 0.005 eV (0.5% of their mean size). The test of a top's order left 13 voids' barriers unchanged, 12 of them in metallic glasses. Three more, in trial cells of nitrides, gave no comparison, as the repeat found a lower start. No larger cell was tried.", "the_host": {"cells": "3 periodic cells with no surface, chosen from four or five for a low energy and no strong Bragg peak, though so small a cell can be partly ordered or demixed. Learned potentials quenched them from the melt (NEP89, under 1 GPa, at about 100 and 500 K/ps; PET-MAD-S 1.6 at about 200 K/ps), with springs to keep hot anions from pairing. The learned PET-MAD-S 1.6 annealed each briefly and kept whichever of 430 or more local disturbances, swaps of unlike atoms among them, lowered it, and r²SCAN relaxed it to about zero stress. Such a glass can still settle further, and a deposited film can be more porous, less pure or crystalline.", "atoms_in_a_cell": {"N": 54, "Si": 12, "Zr": 46}, "in_r²SCAN_without_spin": {"density_g_cm3": 5.44, "one_cell's_rough_bulk_modulus_GPa": 140, "states_at_the_Fermi_level_per_eV_and_atom": 0.15}}, "over_the_hops": {"on_Zr_sites": {"substitution_energy_eV": {"count": 4, "mean": {"r²SCAN": 3.98, "PBEsol": 4.03, "RPBE": 3.76}, "r²SCAN's_range": [3.16, 5.53], "r²SCAN's_standard_error": 0.53, "methods'_agreement_beyond_0.05_eV": {"on_each_member's_sign": {"agree": 4, "disagree": 0}, "on_each_pair's_order": {"agree": 6, "disagree": 0}}}, "binding_to_the_vacancy_eV": {"count": 3, "mean": {"PBEsol": -0.46, "RPBE": -0.44}, "r²SCAN's_range": [-0.32], "r²SCAN's_standard_error": 0.14, "methods'_agreement_beyond_0.05_eV": {"on_each_member's_sign": {"agree": 2, "disagree": 0, "too_close_to_tell": 1}, "on_each_pair's_order": {"agree": 2, "disagree": 1}}}, "barrier_eV": {"count": 4, "mean": {"PBEsol": 1.42, "RPBE": 1.38}, "r²SCAN's_range": [0.28, 2.59], "r²SCAN's_standard_error": 0.5, "methods'_agreement_beyond_0.05_eV": {"on_each_member's_sign": {"agree": 4, "disagree": 0}, "on_each_pair's_order": {"agree": 6, "disagree": 0}}}, "activation_over_the_host's_own_atom_eV": {"count": 3, "mean": {"PBEsol": -0.84, "RPBE": -0.6}, "r²SCAN's_range": [1.26], "r²SCAN's_standard_error": 0.89, "methods'_agreement_beyond_0.05_eV": {"on_each_member's_sign": {"agree": 3, "disagree": 0}, "on_each_pair's_order": {"agree": 3, "disagree": 0}}}}}, "hops": [{"hop": 1, "cell": 1, "between_sites_of": "Zr", "doubts": ["Some of these results are doubtful; see the notes after them."], "barrier_eV": {"r²SCAN": 0.28, "PBEsol": 0.12, "RPBE": 0.22}, "end_over_start_eV": {"r²SCAN": 0.02, "PBEsol": 0.12, "RPBE": 0.1}, "substitution_energy_eV": {"PBEsol": 3.6, "RPBE": 3.23}, "binding_to_the_vacancy_eV": {"PBEsol": -0.59, "RPBE": -0.56}, "activation_over_the_host's_own_atom_eV": {"PBEsol": -2.07, "RPBE": -1.73}, "barrier_of_the_host's_own_atom_eV": {"r²SCAN": 2.61, "PBEsol": 2.78, "RPBE": 2.51}, "vacancy's_formation_energy_with_no_guest_eV": {"r²SCAN": 1.91, "PBEsol": 2.04, "RPBE": 1.53}, "log10_of_the_hop's_rate_per_s": {"100 °C": {"r²SCAN": 9.1, "PBEsol": 11.2, "RPBE": 10.0, "spread": 2.1}, "400 °C": {"r²SCAN": 11.0, "PBEsol": 12.2, "RPBE": 11.5, "spread": 1.2}}, "in_r²SCAN": {"with_no_vacancy": {"distance_from_the_site_Å": 0.3, "neighbours": {"N": {"count": 4, "shortest_Å": 2.05, "mean_Å": 2.19}, "Si": {"count": 1, "shortest_Å": 2.47, "mean_Å": 2.47}, "Zr": {"count": 7, "shortest_Å": 2.75, "mean_Å": 3.17}}, "charge_e": 0.19, "volume_Å³": 18.4, "moment_μB": 0.0}, "at_the_start": {"neighbours": {"N": {"count": 3, "shortest_Å": 2.04, "mean_Å": 2.06}, "Si": {"count": 1, "shortest_Å": 2.33, "mean_Å": 2.33}, "Zr": {"count": 6, "shortest_Å": 2.87, "mean_Å": 3.29}}, "charge_e": 0.22, "volume_Å³": 19.7, "moment_μB": 0.0, "atoms_near": "N 1.14 1.50 -0.78; N 1.14 -1.70 -0.22; N -0.79 -0.56 1.86; Si -1.87 -1.18 -0.75; Zr -0.11 -2.51 1.39; N -2.33 1.69 0.52; Zr -1.65 1.37 2.44; Zr -1.01 0.18 -3.21; Zr 0.04 -2.92 -1.70; Zr 2.17 2.54 0.62; Zr 2.35 1.06 -2.34"}, "at_the_top": {"neighbours": {"N": {"count": 3, "shortest_Å": 1.95, "mean_Å": 2.11}, "Si": {"count": 1, "shortest_Å": 2.29, "mean_Å": 2.29}, "Zr": {"count": 6, "shortest_Å": 2.82, "mean_Å": 3.29}}, "charge_e": 0.09, "volume_Å³": 19.7, "moment_μB": 0.0, "atoms_near": "N -1.47 1.17 0.53; N 1.70 0.75 -0.67; Si -1.10 -1.87 -0.75; N 0.11 -1.21 2.08; Zr -0.89 0.69 2.58; Zr -2.71 0.58 -1.11; Zr -0.29 -0.42 -3.13; N 1.89 -2.65 -0.16; Zr 2.92 1.81 0.66"}, "moving_most_across_the_top": "the guest", "at_the_end": {"neighbours": {"N": {"count": 3, "shortest_Å": 2.19, "mean_Å": 2.28}, "Si": {"count": 2, "shortest_Å": 2.45, "mean_Å": 2.47}, "Zr": {"count": 5, "shortest_Å": 2.87, "mean_Å": 3.19}}, "charge_e": -0.27, "volume_Å³": 21.4, "moment_μB": 0.0, "cell's_moment_μB": 0.4}, "jump_Å": 3.47, "neighbours_left_behind": 8, "other_atoms_that_moved_over_1_Å": [], "band": [[0.0, 0.0], [1.0, 0.26], [1.6, -0.49], [2.0, -2.01], [2.0], [2.3, 0.23], [2.8, -0.38], [3.5, 0.06]], "band's_warnings": ["neb_end_point"], "moved_with_spin": false, "rise_in_the_cell's_pressure_from_start_to_top_GPa": -0.23, "estimated_change_at_a_relaxed_volume_eV": {"barrier": -0.01}}, "notes_on_the_results": {"doubts": ["Between its ends the band dips 2.0 eV below both, so the barrier isn't that of leaving the lowest state on the way."]}}, {"hop": 2, "cell": 2, "between_sites_of": "Zr", "doubts": ["Some of these results are doubtful; see the notes after them."], "barrier_eV": {"r²SCAN": 2.59, "PBEsol": 2.53, "RPBE": 2.37}, "end_over_start_eV": {"r²SCAN": 2.54, "PBEsol": 2.48, "RPBE": 2.34}, "substitution_energy_eV": {"r²SCAN": 3.16, "PBEsol": 3.18, "RPBE": 2.99}, "binding_to_the_vacancy_eV": {"r²SCAN": -0.72, "PBEsol": -0.76, "RPBE": -0.57}, "activation_over_the_host's_own_atom_eV": {"r²SCAN": 1.26, "PBEsol": 1.09, "RPBE": 1.16}, "barrier_of_the_host's_own_atom_eV": {"r²SCAN": 2.05, "PBEsol": 2.2, "RPBE": 1.78}, "vacancy's_formation_energy_with_no_guest_eV": {"r²SCAN": 2.21, "PBEsol": 2.77, "RPBE": 2.02}, "log10_of_the_hop's_rate_per_s": {"100 °C": {"r²SCAN": -22.1, "PBEsol": -21.3, "RPBE": -19.1, "spread": 3.0}, "400 °C": {"r²SCAN": -6.2, "PBEsol": -5.8, "RPBE": -4.6, "spread": 1.6}}, "in_r²SCAN": {"with_no_vacancy": {"distance_from_the_site_Å": 0.2, "neighbours": {"N": {"count": 5, "shortest_Å": 2.15, "mean_Å": 2.21}, "Si": {"count": 1, "shortest_Å": 2.65, "mean_Å": 2.65}, "Zr": {"count": 7, "shortest_Å": 2.87, "mean_Å": 3.09}}, "charge_e": 0.57, "volume_Å³": 14.6, "moment_μB": 0.0}, "at_the_start": {"neighbours": {"N": {"count": 5, "shortest_Å": 2.05, "mean_Å": 2.19}, "Si": {"count": 1, "shortest_Å": 2.54, "mean_Å": 2.54}, "Zr": {"count": 7, "shortest_Å": 2.8, "mean_Å": 3.11}}, "charge_e": 0.62, "volume_Å³": 14.6, "moment_μB": 0.0, "atoms_near": "N 1.43 -1.45 -0.26; N -0.28 -0.93 1.90; N -1.28 1.74 0.21; N 1.70 0.84 1.23; N 0.92 1.24 -1.71; Si -1.89 -1.02 -1.34; Zr -0.77 1.12 2.45; Zr -1.13 1.93 -1.95; Zr 1.87 -1.24 1.96; Zr 2.73 1.17 -0.67; Zr 0.31 -2.78 -1.40; Zr -3.25 0.79 0.39; Zr 1.35 -0.24 -3.22"}, "at_the_top": {"neighbours": {"N": {"count": 3, "shortest_Å": 2.13, "mean_Å": 2.22}, "Si": {"count": 1, "shortest_Å": 2.55, "mean_Å": 2.55}, "Zr": {"count": 7, "shortest_Å": 2.81, "mean_Å": 3.22}}, "charge_e": 0.41, "volume_Å³": 17.5, "moment_μB": 0.0, "atoms_near": "N 1.21 0.95 -1.48; N 0.07 1.65 1.36; N -0.36 -2.06 -1.14; Si -1.47 1.35 -1.60; N -0.57 -1.35 2.24; Zr 0.56 -0.76 -2.65; N 2.36 -1.31 0.88; Zr -1.36 -2.72 0.83; Zr -2.38 -1.24 -1.70; Zr 2.20 1.51 1.76; Zr -0.48 0.59 3.13; N 2.41 -1.37 -1.99; Zr 1.95 -2.80 -0.54; Zr 3.29 0.34 -1.12"}, "moving_most_across_the_top": "the guest", "at_the_end": {"neighbours": {"N": {"count": 5, "shortest_Å": 2.1, "mean_Å": 2.23}, "Zr": {"count": 8, "shortest_Å": 2.9, "mean_Å": 3.21}}, "charge_e": 0.77, "volume_Å³": 15.9, "moment_μB": 0.0}, "jump_Å": 2.93, "neighbours_left_behind": 9, "other_atoms_that_moved_over_1_Å": [], "band": [[0.0, 0.0], [0.4, 0.64], [0.6, 1.19], [1.2, 2.07], [1.8, 1.93], [1.9, 2.02], [1.9, 2.1], [2.2, 1.91], [2.6, 2.55], [2.9, 2.49]], "moved_with_spin": false, "rise_in_the_cell's_pressure_from_start_to_top_GPa": 0.2, "estimated_change_at_a_relaxed_volume_eV": {"barrier": 0.01}}, "notes_on_the_results": {"doubts": ["The end lies under 0.05 eV below the top, on the band or in the single points, so the guest may fall straight back."]}}, {"hop": 3, "cell": 2, "between_sites_of": "Zr", "no_binding": "The guest's places with and without the vacancy are 1.4 Å apart, so the difference between two sites might count as binding.", "doubts": ["At the start, the guest lies over 1 Å from its place in the hop of the host's own atom.", "Some of these results are doubtful; see the notes after them."], "barrier_eV": {"r²SCAN": 2.05, "PBEsol": 1.78, "RPBE": 1.79}, "end_over_start_eV": {"r²SCAN": -0.19, "PBEsol": -0.04, "RPBE": 0.01}, "substitution_energy_eV": {"r²SCAN": 3.77, "PBEsol": 3.88, "RPBE": 3.63}, "barrier_of_the_host's_own_atom_eV": {"r²SCAN": 0.39, "PBEsol": 0.32, "RPBE": 0.45}, "vacancy's_formation_energy_with_no_guest_eV": {"r²SCAN": 4.47, "PBEsol": 4.95, "RPBE": 3.87}, "log10_of_the_hop's_rate_per_s": {"100 °C": {"r²SCAN": -14.8, "PBEsol": -11.1, "RPBE": -11.3, "spread": 3.7}, "400 °C": {"r²SCAN": -2.2, "PBEsol": -0.2, "RPBE": -0.3, "spread": 2.0}}, "in_r²SCAN": {"with_no_vacancy": {"distance_from_the_site_Å": 0.2, "neighbours": {"N": {"count": 5, "shortest_Å": 2.15, "mean_Å": 2.26}, "Zr": {"count": 9, "shortest_Å": 2.83, "mean_Å": 3.19}}, "charge_e": 0.58, "volume_Å³": 16.4, "moment_μB": 0.3, "cell's_moment_μB": 0.3, "moment's_size_in_each_method_μB": {"r²SCAN": 0.3, "PBEsol": 0.0, "RPBE": 0.0}}, "at_the_start": {"neighbours": {"N": {"count": 2, "shortest_Å": 2.01, "mean_Å": 2.08}, "Zr": {"count": 6, "shortest_Å": 2.59, "mean_Å": 2.85}}, "charge_e": -0.5, "volume_Å³": 22.5, "moment_μB": 0.0, "cell's_moment_μB": 0.3}, "at_the_top": {"neighbours": {"N": {"count": 3, "shortest_Å": 1.85, "mean_Å": 2.06}, "Zr": {"count": 6, "shortest_Å": 2.68, "mean_Å": 3.03}}, "charge_e": 0.35, "volume_Å³": 19.1, "moment_μB": 0.4, "cell's_moment_μB": 0.0, "moment's_size_in_each_method_μB": {"r²SCAN": 0.4, "PBEsol": 0.0, "RPBE": 0.0}, "atoms_near": "N -0.95 -0.03 1.59; N -0.11 -0.97 -1.93; N 2.15 0.13 0.26; N 0.83 -2.48 0.15; Zr -2.10 0.10 -1.67; Zr 1.42 -1.42 1.93; Zr 2.03 -1.54 -1.29; Zr -0.67 1.91 2.44; Zr 2.06 2.38 1.08; Zr 0.52 0.70 -3.24; N 0.13 3.35 0.93"}, "moving_most_across_the_top": "N, 2.6 Å from the guest", "at_the_end": {"neighbours": {"N": {"count": 4, "shortest_Å": 2.08, "mean_Å": 2.12}, "Zr": {"count": 6, "shortest_Å": 2.45, "mean_Å": 2.85}}, "charge_e": 0.37, "volume_Å³": 15.1, "moment_μB": 0.0}, "jump_Å": 2.45, "neighbours_left_behind": 4, "other_atoms_that_moved_over_1_Å": ["N 1.8", "N 1.3"], "band": [[0.0, 0.0], [0.3, 0.37], [0.6, 0.96], [0.8, 2.01], [0.7, 1.66], [0.6, 0.82], [1.0, 0.94], [1.7, 0.92], [1.9, 0.15], [2.2], [2.5, -0.2]], "other_bands'_tops_eV": ["2.01"], "moved_with_spin": false, "rise_in_the_cell's_pressure_from_start_to_top_GPa": 0.11, "estimated_change_at_a_relaxed_volume_eV": {"barrier": 0.0}}, "notes_on_the_results": {"doubts": ["At the end, the guest lies over 1 Å from its place in the hop of the host's own atom."]}}, {"hop": 4, "cell": 3, "between_sites_of": "Zr", "doubts": ["Some of these results are doubtful; see the notes after them."], "barrier_eV": {"r²SCAN": 1.27, "PBEsol": 1.24, "RPBE": 1.14}, "end_over_start_eV": {"r²SCAN": -0.62, "PBEsol": -0.5, "RPBE": -0.64}, "substitution_energy_eV": {"r²SCAN": 5.53, "PBEsol": 5.45, "RPBE": 5.18}, "binding_to_the_vacancy_eV": {"r²SCAN": -0.32, "PBEsol": -0.04, "RPBE": -0.2}, "activation_over_the_host's_own_atom_eV": {"r²SCAN": -1.24, "RPBE": -1.24}, "barrier_of_the_host's_own_atom_eV": {"r²SCAN": 2.83, "PBEsol": 2.83, "RPBE": 2.58}, "vacancy's_formation_energy_with_no_guest_eV": {"r²SCAN": 5.22, "PBEsol": 5.4, "RPBE": 4.23}, "log10_of_the_hop's_rate_per_s": {"100 °C": {"r²SCAN": -4.2, "PBEsol": -3.8, "RPBE": -2.5, "spread": 1.7}, "400 °C": {"r²SCAN": 3.6, "PBEsol": 3.9, "RPBE": 4.6, "spread": 1.0}}, "host_settled_by_eV": {"r²SCAN": 0.12}, "in_r²SCAN": {"with_no_vacancy": {"distance_from_the_site_Å": 0.3, "neighbours": {"N": {"count": 5, "shortest_Å": 2.1, "mean_Å": 2.15}, "Zr": {"count": 6, "shortest_Å": 2.75, "mean_Å": 3.31}}, "charge_e": 0.92, "volume_Å³": 16.8, "moment_μB": 0.0}, "at_the_start": {"neighbours": {"N": {"count": 5, "shortest_Å": 1.97, "mean_Å": 2.14}, "Zr": {"count": 5, "shortest_Å": 2.83, "mean_Å": 3.23}}, "charge_e": 0.94, "volume_Å³": 17.1, "moment_μB": 0.1, "cell's_moment_μB": 0.0, "atoms_near": "N -1.36 -0.50 1.33; N 0.71 1.29 1.35; N 1.46 -1.25 0.89; N 1.20 1.18 -1.56; N -1.39 -0.63 -1.78; Zr -2.69 -0.88 -0.14; Zr -0.70 1.25 -2.80; Zr 1.40 -0.22 2.84; Zr -0.26 -2.24 -2.64; Zr 1.16 -3.27 0.72"}, "at_the_top": {"neighbours": {"N": {"count": 3, "shortest_Å": 1.81, "mean_Å": 2.0}, "Zr": {"count": 5, "shortest_Å": 3.02, "mean_Å": 3.28}}, "charge_e": 0.79, "volume_Å³": 19.3, "moment_μB": 0.3, "cell's_moment_μB": 0.2, "moment's_size_in_each_method_μB": {"r²SCAN": 0.3, "PBEsol": 0.1, "RPBE": 0.2}, "atoms_near": "N 1.37 -0.15 1.17; N -1.25 -1.43 0.59; N 1.31 -0.13 -1.77; N -2.06 1.72 0.14; Zr -0.43 2.97 0.37; Zr -0.36 -0.24 -3.18; Zr -2.37 -2.24 -0.84; Zr 2.42 1.37 1.96; Zr 2.46 1.73 -1.61; N -1.11 -2.24 -2.49; Si -0.40 2.61 -2.42"}, "moving_most_across_the_top": "the guest", "at_the_end": {"neighbours": {"N": {"count": 4, "shortest_Å": 1.83, "mean_Å": 2.08}, "Zr": {"count": 4, "shortest_Å": 2.78, "mean_Å": 3.16}}, "charge_e": 0.89, "volume_Å³": 17.1, "moment_μB": 0.1, "cell's_moment_μB": 0.0}, "jump_Å": 3.05, "neighbours_left_behind": 7, "other_atoms_that_moved_over_1_Å": [], "band": [[0.0, 0.0], [0.2, 0.09], [0.6, 0.6], [0.9, 0.71], [1.6, 1.28], [2.0, 0.62], [2.2, 0.39], [2.1, 0.89], [2.8, 1.2], [3.3, 0.2], [3.0, -0.58]], "other_bands'_tops_eV": ["1.99 (unfinished)"], "moved_with_spin": false, "rise_in_the_cell's_pressure_from_start_to_top_GPa": 0.17, "estimated_change_at_a_relaxed_volume_eV": {"barrier": -0.01}}, "notes_on_the_results": {"doubts": ["At the start, a host atom lies over 1 Å from its place in the hop of the host's own atom.", "At the end, a host atom lies over 1 Å from its place in the hop of the host's own atom."]}}], "run_times": ["r²SCAN relaxations and elastic bands in our DFT code, for a hop into a vacancy, 7 runs (111 atoms): 23 to 361 s each on one H200.", "searches for lower electronic states, and single points in r²SCAN, PBEsol and RPBE, in our DFT code, 13 runs (111 to 112 atoms): 25 to 158 s each on one H200.", "a search for paths on the learned potential PET-MAD-S 1.6, 4 runs (111 atoms): 409 to 940 s each on 4 vCPUs (AMD EPYC, Intel Xeon).", "searches for lower electronic states, and single points in r²SCAN, PBEsol and RPBE, in our DFT code, 3 runs (111 to 112 atoms): 33 to 128 s each on one H100.", "r²SCAN relaxations in our DFT code, of a guest on the host's site, 4 runs (112 atoms): 156 to 235 s each on 8 vCPUs (AMD EPYC).", "r²SCAN relaxations and elastic bands in our DFT code, for a hop into a vacancy (111 atoms): 85 s on one H100.", "r²SCAN relaxation of an element's crystal in our DFT code, 2 runs (2 atoms): 12 s each on 8 vCPUs (AMD EPYC).", "PBEsol relaxation of an element's crystal in our DFT code, 2 runs (2 atoms): 8 to 9 s each on 8 vCPUs (AMD EPYC).", "RPBE relaxation of an element's crystal in our DFT code, 2 runs (2 atoms): 8 to 9 s each on 8 vCPUs (AMD EPYC)."]}